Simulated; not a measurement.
{"formula": "Cs2Cu2ZrSe4", "space_group": "C222", "property": "effective masses", "method": {"name": "r²SCAN+rVV10 without spin–orbit coupling or phonons, as the bare bands' conductivity masses, averaged over each edge's carriers at 300 K", "program": "The DFT code and BoltzTraP2 26.3.1", "known_error": "We have no test on bands as narrow as its holes', whose masses depend strongly on the functional, and whose real carriers often hop as small polarons, while in our tests the electrons' masses of 12 semiconductors were 8% off HSE06's."}, "notes": ["A carrier's mass is the harmonic mean over directions.", "The distance to the next band is the least at one k-point, among the states within 0.1 eV of the edge.", "Coordinates of k are in the reciprocal axes of the conventional cell.", "The remaining notes are on the crystal's structure and ground state.", "r²SCAN+rVV10 puts Cu's and Ag's filled d levels too high, so such a compound's gap is typically 0.6 to 1.1 eV too narrow, and can close."], "structure": {"cell": {"a": 5.918, "b": 14.398, "c": 5.923}, "sites": [["Cs", "4k", 0.25, 0.25, 0.2579], ["Cu", "2a", 0, 0, 0], ["Cu", "2c", 0.5, 0, 0.5], ["Zr", "2b", 0, 0.5, 0], ["Se", "8l", 0.2461, 0.0952, 0.747]], "relaxed_in": "r²SCAN+rVV10", "starting_structure": "a calculated one, made by putting other elements into a structure from the Materials Project or the Crystallography Open Database and relaxing it with the learned potential PET-OMat"}, "values": {"electron_mass_mₑ": 0.63, "electron_masses_by_direction_mₑ": {"along a": 0.44, "along c": 0.59, "along b": 1.3}, "electron_density_of_states_mass_mₑ": 0.66, "effective_density_of_conduction_states_at_300_K_per_cm3": 1.4e+19, "conduction_bottom_at": "zone-boundary point k = (0, 1, 0)", "distance_to_the_next_conduction_band_eV": 0.45, "hole_mass_mₑ": 3.1, "hole_masses_by_direction_mₑ": {"along b": 1.5, "along a": 4.7, "along c": 11}, "hole_density_of_states_mass_mₑ": 5.4, "effective_density_of_valence_states_at_300_K_per_cm3": 3.1e+20, "valence_top_at": "zone-boundary point k = (0, 0, 0.5)", "distance_to_the_next_valence_band_eV": 0.01}, "ground_state": {"method": "r²SCAN+rVV10", "program": "dft", "energy_above_hull_meV_per_atom": 13, "magnetic_order": "none"}, "run_times": {"this_property": ["r²SCAN+rVV10 single point with band energies, 2 runs (9 atoms, 36 k-points): 34 s (bands at 42 k-points) and 45 s (bands at 62 k-points) on 4 vCPUs (Intel Xeon).", "r²SCAN+rVV10 single point with band energies, 4 runs (9 atoms, 36 k-points): from 22 s to 53 s (both of those: bands at 320 k-points) on 16 vCPUs (Intel Xeon), summing to 2.2 min.", "BoltzTraP2, band interpolation and Boltzmann transport (9 atoms, 4 bands, 579 irreducible k-points): 18 s on 4 vCPUs (AMD EPYC).", "Together these used 42 vCPU-minutes."]}}